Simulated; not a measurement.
{"formula": "LaNi12B6", "space_group": "Cmc2_1", "property": "sound speeds, the Debye temperature, and rough estimates of the thermal conductivity", "method": {"name": "Christoffel's equation for sound, starting from the crystal as relaxed in MS2", "program": "VASP 6.6.1", "in_general": "The elastic constants, from strained cells in the ground state's own method, give the speeds and the Debye temperature. Cahill's model gives the conductivity of a glass, and Slack's formula a rough one for the crystal, with no scattering calculated and the anharmonicity guessed from Poisson's ratio. In our test on 51 measured crystals, with r²SCAN's elastic constants, Slack's was typically off by a factor of 2.6, either way. The ground state's own program gives the stresses. Our own scripts fit the elastic constants to them, and apply the published formulas."}, "structure": {"cell": {"a": 9.519, "b": 7.327, "c": 10.968}, "sites": [["La", "4a", 0, 0.1675, 0.0001], ["Ni", "4a", 0, 0.2215, 0.4006], ["Ni", "4a", 0, 0.4318, 0.5835], ["Ni", "8b", 0.1331, 0.0116, 0.2452], ["Ni", "8b", 0.1324, 0.3294, 0.7638], ["Ni", "8b", 0.1324, 0.341, 0.2254], ["Ni", "8b", 0.182, 0.1887, 0.5628], ["Ni", "8b", 0.1904, 0.466, 0.4328], ["B", "4a", 0, 0.1652, 0.6659], ["B", "4a", 0, 0.4849, 0.3396], ["B", "8b", 0.2064, 0.1927, 0.378], ["B", "8b", 0.2139, 0.4632, 0.614]], "relaxed_in": "MS2", "starting_structure": "a measured one from the Crystallography Open Database"}, "values": {"longitudinal_sound_speed_of_a_polycrystal_in_km/s": null, "shear_sound_speed_of_a_polycrystal_in_km/s": null, "Debye_mean_of_the_sound_speeds_in_km/s": null, "highest_sound_speed_in_any_direction_in_km/s": null, "lowest_sound_speed_in_any_direction_in_km/s": null, "acoustic_impedance_of_a_polycrystal_in_MRayl": null, "Debye_temperature_from_the_elastic_constants_in_K": null, "least_lattice_thermal_conductivity_at_300_K_by_Cahill's_model_in_W/(m_K)": null, "lattice_thermal_conductivity_at_300_K_by_Slack's_formula_in_W/(m_K)": null}, "notes_on_the_results": {"notes": ["Sound, from the elastic constants by VASP's MS2: not settled, since a strained cell's calculation failed."]}, "run_times": {"this_calculation": ["The learned potential PET-OMat, finite-difference Hessian to precondition DFT's relaxation (38 atoms): 32 s on 4 vCPUs (AMD EPYC).", "VASP, MS2 relaxation in a fixed cell for the elastic constants, unfinished (38 atoms, 600 k-points): 5.0 h on 32 vCPUs (AMD EPYC).", "Together these used 160 vCPU-hours."]}}